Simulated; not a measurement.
{"formula": "Ba2HfTiO6", "space_group": "P4mm", "property": "dielectric response", "method": {"name": "r²SCAN perturbation theory, at 0 K", "program": "dft", "known_error": "In our tests against measurements, in r²SCAN, electronic permittivities under 5, in transition metals' compounds, were typically 10% off (4 crystals), and static ones over 40 were from 6 to 130% too high, the largest worst (8, mostly measured at room temperature)."}, "notes": ["The indices and the reflectance, at normal incidence, hold well below the gap and above the vibrations, and the polarisability is by Clausius and Mossotti's relation. A single permittivity is a mean over directions, and the single index and the reflectance follow from the mean electronic permittivity. The principal indices are listed lowest first, and the birefringence is their spread.", "Tensors have x along a and y in the plane of a and b, and a Born tensor is that of the atom at its site's listed position, with a row for each direction of the field. An element's sites are numbered in the structure's order.", "The listed frequencies are harmonic, at Γ and transverse, with each degenerate set given once. Stability away from Γ wasn't calculated.", "The static permittivity is for a cell that keeps its shape, so it leaves out any part from a piezoelectric strain.", "The values leave out spin–orbit coupling.", "The remaining notes are on the crystal's structure and ground state.", "The gap in r²SCAN is typically 20 to 30% too narrow, by our tests."], "structure": {"cell": {"a": 5.75, "c": 4.173}, "sites": [["Ba", "2c", 0.5, 0, 0], ["Hf", "1a", 0, 0, 0.4912], ["Ti", "1b", 0.5, 0.5, 0.529], ["O", "1a", 0, 0, 0.9874], ["O", "1b", 0.5, 0.5, 0.9613], ["O", "4d", 0.257, 0.257, 0.4826]], "relaxed_in": "r²SCAN", "starting_structure": "a calculated one, made by putting other elements into a structure from the Materials Project or the Crystallography Open Database and relaxing it with the learned potential PET-OMat"}, "values": {"static_permittivity": 45.2, "electronic_permittivity": 4.77, "ionic_permittivity": 40.5, "refractive_index": 2.18, "principal_refractive_indices": [2.136, 2.206, 2.206], "birefringence": 0.071, "reflectance_below_the_gap": 0.138, "electronic_polarisability_Å3_per_formula_unit": 18.3, "static_permittivity_tensor": [[55.7, 0, 0], [0, 55.7, 0], [0, 0, 24.4]], "electronic_permittivity_tensor": [[4.87, 0, 0], [0, 4.87, 0], [0, 0, 4.56]], "born_charges_e": [{"site": "Ba", "mean": 2.75, "tensor": [[2.59, 0, 0], [0, 2.85, 0], [0, 0, 2.8]]}, {"site": "Hf", "mean": 6.13, "tensor": [[6.34, 0, 0], [0, 6.34, 0], [0, 0, 5.7]]}, {"site": "Ti", "mean": 5.65, "tensor": [[6.0, 0, 0], [0, 6.0, 0], [0, 0, 4.94]]}, {"site": "O1", "mean": -2.91, "tensor": [[-2.14, 0, 0], [0, -2.14, 0], [0, 0, -4.44]]}, {"site": "O2", "mean": -2.55, "tensor": [[-1.79, 0, 0], [0, -1.79, 0], [0, 0, -4.07]]}, {"site": "O3", "mean": -2.95, "tensor": [[-3.47, -1.44, -0.12], [-1.44, -3.47, -0.12], [-0.12, -0.12, -1.93]]}], "infrared_active_frequencies_cm-1": [97, 128, 141, 161, 173, 240, 260, 317, 332, 390, 491, 506, 572, 761], "permittivity_that_each_adds": [1.61, 0.84, 1.46, 3.43, 29.0, 0.3, 0.02, 0.01, 1.76, 0.72, 0.72, 0.14, 0.44, 0.0], "other_optical_frequencies_cm-1": [93, 152, 253, 452, 500], "highest_polar_longitudinal_frequency_cm-1": 761}, "measured": ["Measured on BaHf0.5Ti0.5O3 (alloy, amorphous): static permittivity 18 (film, at 100 kHz, as deposited at 400 C, approximate, capacitance-voltage).", "Measured on BaHf0.5Ti0.5O3 (alloy, cubic perovskite, Pm-3m): static permittivity 90 (film, approximate, annealed at 700 C).", "Measured on BaHf0.5Ti0.5O3 (alloy, cubic, Pm-3m): static permittivity 90 (film)."], "ground_state": {"method": "r²SCAN", "program": "dft", "energy_above_hull_meV_per_atom": 2, "magnetic_order": "none"}, "notes_on_the_results": {"notes": ["Of the 40.5 that the ions add to the mean permittivity, 29.0 comes from the vibration at 173 cm⁻¹ (kinetic energy 72% O and 23% Hf) and 3.43 from that at 161 cm⁻¹ (43% O, 28% Ti and 25% Hf). The lowest vibration that adds 0.1 or more is at 97 cm⁻¹ (85% Ba and 11% Hf), and adds 1.61. The polar vibrations' mean frequency, weighted by what each adds and taken over inverse squares, is 168 cm⁻¹.", "The lowest optical vibration's kinetic energy is 100% Ba, and the highest one's 100% O."]}, "run_times": {"this_property": ["r²SCAN DFPT Γ-point phonons, permittivity and Born charges with their ground state (10 atoms, 175 k-points, further k-points of its own for the field's response): 68 s on 4 vCPUs (AMD EPYC 9R45)."]}}